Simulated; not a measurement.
{"formula": "VTe2", "space_group": "R-3m", "property": "relaxed structure and formation energy", "method": {"name": "r²SCAN+rVV10", "program": "dft", "known_error": "On layered crystals in our tests, it missed measured formation enthalpies by 0.08 eV per atom and volumes by 1.9% on average. Its competing phases and elements may have used any of our builds. Put on one zero, their energies agreed within 0.13 meV per atom in nine of ten, but about one magnetic run in fifty ended in another state."}, "notes": ["A learned potential took the relaxation's first steps, and DFT finished it. No distortion of lower symmetry was looked for, except any that an order of spins or orbitals brings, so the crystal may be unstable against one.", "The values with spin–orbit coupling rest on a further run, with no atom moved and the spins started along c. All the others leave it out.", "The hull is built from a list of measured and predicted phases of these elements, in the same method. Most of those were relaxed by a learned potential and then loosely by DFT, which in a few left the potential's cell as it was.", "In our tests the cohesive energies of 22 transition metals missed by 0.4 eV per atom on average, and a compound carries its elements' errors in proportion.", "A label such as V1 counts that element's sites, in the structure's order.", "The formation energy is relative to bcc V and trigonal Te.", "r²SCAN+rVV10 can give a metal moments that are too large, or that the real one lacks, and can choose the wrong order."], "caution": "Some of these results are doubtful; see the notes after them.", "values": {"formation_energy_eV_per_atom": -0.409, "energy_above_hull_meV_per_atom": 138, "cohesive_energy_eV_per_atom": 3.72, "band_gap_eV": 0.0, "states_at_fermi_level_per_eV_per_atom": 0.15, "unenhanced_sommerfeld_coefficient_mJ_per_K2_per_mol_of_atoms": 0.35, "density_g_per_cm3": 6.5, "volume_Å3_per_atom": 26.09, "magnetic_order": "antiferromagnetic", "kind_of_order_is_decided_in_this_method": false, "net_moment_μB_per_formula_unit": 0.0, "formation_energy_with_spin_orbit_eV_per_atom": -0.404, "band_gap_with_spin_orbit_eV": 0.0, "states_at_fermi_level_with_spin_orbit_per_eV_per_atom": 0.15, "dimensions_of_bonding": 2, "is_polar": false, "nearest_neighbours_Å": {"V–Te": 2.71}, "neighbours": {"V1": "6 Te at 2.71 Å [VTe₆ trigonal prism]", "V2": "6 Te at 2.71 Å [VTe₆ trigonal prism]", "Te1": "3 V at 2.71 Å", "Te2": "3 V at 2.71 Å", "Te3": "3 V at 2.71 Å", "Te4": "3 V at 2.71 Å"}, "shortest_distances_of_other_pairs_Å": {"V–V": 3.62}, "lowest_mixture_of_other_formulas": [{"formula": "V5Te8", "space_group": "C2/m", "share_of_atoms": 0.867, "formation_energy_eV_per_atom": -0.555, "structure_is_from": "the Materials Project"}, {"formula": "Te", "share_of_atoms": 0.133}], "energy_above_that_mixture_meV_per_atom": 72}, "measured": ["Measured on VTe2 (C2/m): volume 24.47 Å³/atom (diffraction)."], "structure": {"cell": {"a": 3.618, "c": 82.852}, "sites": [["V", "6c", 0, 0, 0.0416], ["V", "6c", 0, 0, 0.4583], ["Te", "6c", 0, 0, 0.1041], ["Te", "6c", 0, 0, 0.1458], ["Te", "6c", 0, 0, 0.2708], ["Te", "6c", 0, 0, 0.3125]], "relaxed_in": "r²SCAN+rVV10", "before_relaxation": {"source": "a calculated one from the Open Quantum Materials Database", "space_group": "C222_1", "cell": {"a": 3.571, "b": 6.201, "c": 31.158}, "sites": [["V", "8c", 0.2417, 0.0006, 0.3841], ["Te", "8c", 0.2422, 0.3335, 0.3276], ["Te", "8c", 0.2418, 0.3329, 0.4404]]}}, "notes_on_the_results": {"notes": ["The states at the Fermi level are averaged over about 0.1 eV. Its bands overlap so little that this average may be what gives it most of them, so they and the Sommerfeld coefficient are only rough.", "The crystal's relaxation moved far from the starting structure.", "The crystal's relaxation began in space group C222_1 with 12 atoms in the primitive cell, and ended within 0.03 Å of the higher symmetry of space group R-3m.", "Through its 6 Te, each V shares edges with 6 V.", "The strongest bonds, judged by their lengths, form layers, and the shortest contact between those is Te–Te at 4.03 Å.", "The crystal lies 138 meV per atom above another structure of this formula, one built by analogy with a form of MnTe₂, in space group Pa-3. That structure has a formation energy of −0.547 eV per atom and 25.7 Å³ per atom, and is listed with 12 atoms in its primitive cell. On its own mesh of k-points, that structure's gap is 0.5 eV in r²SCAN+rVV10 (a full calculation may find another magnetic order, and a gap that differs by about 1 eV).", "Another structure of this formula, one from the Materials Project in space group P-3m1, lies 34 meV per atom below the crystal.", "The magnetic order is undecided, since the lowest states are too close to rank with confidence.", "It has no gap, as the valence and conduction bands overlap, by at least 0.05 eV.", "With spin–orbit coupling it has no gap, as the valence and conduction bands overlap by at least 0.05 eV. Without it there is none, as they overlap by at least 0.05 eV. The two overlaps come from different k-points, so a change in them needn't all be the coupling's.", "Its bands, in r²SCAN+rVV10, touch or overlap only slightly, and that functional can close a real gap."]}, "run_times": {"relaxation_and_ground_state": ["The learned potential PET-OMat, first guess at the structure, which DFT may not use (12 atoms): 12 s on 4 vCPUs (AMD EPYC).", "r²SCAN+rVV10 single point, 2 runs (12 atoms): 21 s (128 k-points, light settings) and 24 s (49 k-points, spin-polarised) on 4 vCPUs (AMD EPYC).", "r²SCAN+rVV10 single point, 23 runs (spin-polarised, light settings): from 13 s (12 atoms, 128 k-points) to 1.8 min (24 atoms, 60 k-points) on 16 vCPUs (AMD EPYC), summing to 12 min.", "r²SCAN+rVV10 relaxation, 16 runs (spin-polarised): from 37 s (12 atoms, 128 k-points, 3 steps) to 2.7 min (24 atoms, 64 k-points, 9 steps) on 16 vCPUs (AMD EPYC), summing to 21 min.", "r²SCAN+rVV10 single point with band energies, 3 runs (12 atoms, 308 k-points, spin-polarised): from 63 s (bands at 15 k-points) to 2.2 min (bands at 342 k-points) on 16 vCPUs (AMD EPYC), summing to 4.5 min.", "r²SCAN+rVV10 single point with density of states (12 atoms, 64 k-points, 512-point k-mesh for the density of states, spin-polarised): 2.1 min on 16 vCPUs (AMD EPYC).", "r²SCAN+rVV10+SOC single point with density of states (12 atoms, 64 k-points, 512-point k-mesh for the density of states): 17 min on 16 vCPUs (AMD EPYC).", "r²SCAN+rVV10+SOC single point with band energies (12 atoms, 64 k-points, bands at 16 k-points): 77 s on 16 vCPUs (AMD EPYC).", "Together these used 16 vCPU-hours."]}}